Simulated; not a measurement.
{"material": "amorphous SiO₂/largely crystalline HfO₂ with an oxide layer of 75% Ce and 25% Sc", "family": "dipole layers between amorphous silica and largely crystalline hafnia", "design": {"dopant": "Ce", "codopant": "Sc", "share": 25}, "added_cations_1e14_per_cm2": {"Ce": 5.44, "Sc": 1.81}, "method": "Learned potentials made this structure. NEP89 quenched the two films, and PET-MAD relaxed them, and then, with every mass set to 25 u, melted the middle of the stack at 5000 K, held it at 3200 K for 4.5 ps, cooled it to 1400 K in 9 ps and then to 100 K, and relaxed it. r²SCAN at 500 eV (PAW, Γ point, dipole correction) then relaxed it for up to 12 steps, towards 0.12 eV/Å. Atoms tagged 0 stayed where the potentials put them, and those tagged 2 moved as one body. The undoped stacks' and crystalline oxides' values were calculated beforehand in the DFT code, with the same PAW files. A threshold shift is the vacuum step of a blank, which is the same stack with a layer of HfO₂, less this stack's.", "check_against_measurements": "This method missed its check: for six elements, differences between mean shifts were 0.32 V off, where 0.25 was allowed and predicting no change gives 0.44. That supports a large change's direction, and not its size. The other quantities are unchecked. No measured shift was compared for Ce. Measured with Sc alone, in other stacks: −0.05 V for a whole film of its oxide, with fixed charge taken out (Adachi et al., ECS Transactions 11(4), 157, 2007).", "limits": "There is no silicon channel, gate metal or fixed charge, and the layer was put at the interface by hand. The potentials have no explicit long-range electrostatics. PET-MAD's energies favour large dipoles more than r²SCAN's do, so it probably exaggerates differences between layers. The slab's free faces can set its gap. The melt's height is fixed by an assumed volume for each oxide, which the added thickness mostly repeats.", "note": "This is one small glass. Its step scatters from glass to glass by 0.6 to 1.2 V, depending on the layer, so only the mean of many is a prediction. A state's shares are as the DFT code divides it among the atoms, and another division would give other shares.", "zero_of_the_shifts": "The blank only adds HfO₂ to HfO₂, which should shift nothing, yet its vacuum step lies 0.26 ± 0.05 V from that of the stack with no layer, for an unknown cause. So the zero of these shifts is unsure by about that much, and those from the blank were mostly more negative than the measured ones.", "threshold_shift_of_all_cells_V": {"mean": -0.376, "standard_error": 0.057, "cells": 125, "mean_from_the_stack_with_no_layer": -0.111}, "r2SCAN": {"vacuum_step_hafnia_less_silica_eV": -0.915, "slab_gap_eV": 1.17, "highest_filled_state_shares": {"O": 0.94, "Si": 0.0, "Hf": 0.04, "Ce": 0.01, "Sc": 0.0}, "lowest_empty_state_shares": {"O": 0.03, "Si": 0.0, "Hf": 0.0, "Ce": 0.96, "Sc": 0.0}, "threshold_shift_V": -0.745, "largest_force_left_eV_per_angstrom": 0.075, "dopants": {"Ce": {"effective_coordination_number": 5.15, "oxygen_bond_angstrom": 2.23, "share_of_its_oxygens_on_Si": 0.56, "share_of_its_oxygens_on_Hf": 0.52}, "Sc": {"effective_coordination_number": 6.18, "oxygen_bond_angstrom": 2.124, "share_of_its_oxygens_on_Si": 0.25, "share_of_its_oxygens_on_Hf": 0.92}}, "Si_O_Si_bridges": 38, "oxygens_on_one_Si": 20, "O_O_bonds": 0}, "structure_from_the_learned_potentials": {"cell_angstrom": [10.5, 10.5, 29.0], "elements": "O O O O O O Si O O O O Si O Si O O O O O O Si Si O O O Si O O Si Si O O Si O O O Si Si O O O Si O Si O Si O O O O O Si Si Si O O Si Si O Si O Si O Si O O O Si O O O Si O Hf Hf O O Hf O Hf Hf O O Hf O O Hf O O O O O Hf Hf Hf O O O O O O Hf O Hf O O O Hf O Hf O Hf Hf Hf O O Hf O O O O O O Hf O O O O O O O O Hf O O O Hf Hf O O Hf Hf O O O Ce Ce O O Ce O O Ce O O Sc O O O O Ce O O Ce O Sc O", "tags": "01110010100100101010101110010100001011001011010001100111001001001101110112221122112222222111111122212222122211122111112121111222112112212122211111111111111111111111111", "positions_angstrom": [[5.513, 0.102, 5.37], [9.427, 0.545, 9.527], [8.309, 8.896, 10.681], [6.362, 7.138, 10.06], [1.048, 9.253, 6.134], [4.401, 6.578, 8.258], [4.313, 3.718, 9.449], [0.268, 1.223, 5.329], [8.039, 6.53, 11.966], [9.171, 1.807, 7.315], [7.974, 6.078, 5.201], [6.621, 8.825, 15.016], [6.774, 4.021, 6.179], [9.333, 6.546, 7.943], [5.68, 8.469, 13.738], [2.059, 8.61, 8.447], [6.658, 0.216, 9.8], [5.366, 3.629, 8.261], [9.068, 6.609, 9.559], [2.837, 3.448, 8.821], [5.101, 7.718, 9.21], [8.251, 4.642, 5.98], [3.988, 4.825, 10.61], [6.043, 5.14, 13.36], [3.242, 2.082, 18.514], [6.03, 10.327, 8.384], [4.247, 4.987, 6.216], [8.066, 0.907, 11.81], [10.263, 1.562, 8.468], [2.489, 9.217, 9.901], [8.074, 7.434, 7.388], [4.642, 2.486, 5.962], [9.298, 1.867, 5.695], [9.106, 3.44, 5.258], [4.825, 0.186, 12.643], [2.879, 0.58, 5.869], [7.558, 5.218, 12.845], [4.375, 9.418, 13.532], [4.71, 0.629, 7.844], [7.489, 8.835, 5.274], [10.263, 9.663, 15.454], [4.408, 0.924, 6.254], [0.592, 5.058, 18.264], [0.332, 8.167, 15.804], [7.22, 0.104, 7.331], [2.639, 4.477, 11.539], [5.75, 8.758, 8.147], [9.016, 5.047, 7.369], [2.831, 7.26, 6.313], [2.525, 0.421, 9.974], [1.476, 8.598, 10.98], [1.318, 0.357, 6.25], [1.547, 7.996, 7.04], [2.836, 2.025, 10.024], [3.849, 9.871, 15.028], [2.184, 2.86, 11.318], [7.268, 7.373, 5.954], [4.265, 6.544, 6.636], [1.575, 1.042, 16.116], [5.257, 3.793, 6.648], [1.049, 0.831, 7.786], [0.135, 0.431, 16.386], [5.643, 7.14, 5.994], [7.098, 10.354, 5.719], [4.454, 2.284, 10.285], [4.016, 8.574, 10.084], [0.276, 7.023, 7.322], [8.174, 0.022, 10.461], [5.557, 2.158, 16.907], [0.146, 2.813, 9.377], [8.124, 0.929, 5.057], [7.924, 7.324, 10.555], [4.1, 4.756, 18.392], [0.508, 1.94, 23.512], [0.508, 7.195, 23.51], [5.761, 3.093, 23.934], [1.216, 5.243, 11.232], [5.924, 3.73, 18.316], [9.262, 8.344, 23.935], [9.259, 9.78, 22.407], [0.364, 0.854, 19.794], [4.688, 2.517, 14.235], [2.253, 8.342, 23.937], [7.508, 7.196, 23.516], [7.508, 0.69, 21.926], [4.007, 0.69, 21.924], [2.258, 4.529, 22.414], [5.758, 8.344, 23.943], [9.258, 5.902, 23.884], [5.891, 4.798, 20.234], [5.798, 8.465, 16.378], [2.255, 7.282, 19.927], [9.416, 3.643, 18.634], [9.286, 3.256, 14.859], [7.436, 1.047, 19.777], [9.431, 7.356, 19.827], [7.512, 3.417, 22.119], [4.008, 5.942, 21.929], [0.511, 5.933, 21.931], [4.207, 7.464, 18.161], [0.51, 3.407, 22.122], [4.008, 7.193, 23.515], [5.755, 0.652, 23.881], [2.257, 9.778, 22.405], [4.243, 10.15, 17.948], [0.508, 8.657, 22.112], [2.261, 5.9, 23.885], [5.76, 4.533, 22.41], [2.192, 10.487, 20.223], [4.059, 0.694, 19.677], [7.86, 7.798, 15.008], [5.758, 9.781, 22.411], [9.262, 4.531, 22.413], [7.476, 6.273, 19.908], [7.474, 7.584, 18.234], [9.306, 4.809, 20.305], [2.274, 3.824, 18.221], [5.804, 10.071, 20.233], [2.256, 3.089, 23.942], [10.471, 10.369, 17.956], [4.008, 3.416, 22.124], [9.802, 7.582, 16.95], [5.766, 7.349, 20.128], [4.013, 6.258, 19.799], [1.723, 8.362, 16.576], [9.257, 0.65, 23.879], [4.009, 8.664, 22.126], [0.507, 0.683, 21.927], [2.262, 4.69, 20.262], [9.262, 10.003, 20.216], [7.507, 5.943, 21.931], [0.462, 7.324, 14.424], [9.078, 8.809, 18.474], [9.258, 3.092, 23.939], [5.756, 5.902, 23.883], [3.638, 6.61, 15.298], [7.508, 1.946, 23.508], [0.659, 6.202, 19.901], [7.507, 8.664, 22.124], [2.257, 0.648, 23.878], [4.007, 1.942, 23.51], [3.676, 8.222, 16.42], [7.73, 2.462, 18.156], [9.314, 4.256, 16.565], [3.216, 8.462, 12.948], [1.645, 7.193, 12.664], [6.285, 1.682, 13.024], [9.195, 2.068, 20.104], [2.956, 5.062, 13.002], [10.067, 3.516, 11.335], [7.5, 2.482, 14.71], [5.691, 2.098, 19.701], [7.88, 6.092, 16.284], [7.542, 10.258, 18.125], [6.071, 4.877, 16.399], [5.774, 8.748, 18.543], [7.639, 4.972, 18.383], [0.664, 2.504, 18.636], [2.88, 3.583, 16.281], [7.947, 3.902, 11.932], [3.662, 1.43, 16.223], [8.543, 5.092, 14.172], [10.45, 3.002, 13.25], [4.405, 4.727, 14.819], [9.475, 1.541, 16.115], [7.349, 1.255, 16.43], [6.9, 10.432, 14.964]]}, "structure_after_r2SCAN": {"cell_angstrom": [10.5, 10.5, 29.0], "elements": "O O O O O O Si O O O O Si O Si O O O O O O Si Si O O O Si O O Si Si O O Si O O O Si Si O O O Si O Si O Si O O O O O Si Si Si O O Si Si O Si O Si O Si O O O Si O O O Si O Hf Hf O O Hf O Hf Hf O O Hf O O Hf O O O O O Hf Hf Hf O O O O O O Hf O Hf O O O Hf O Hf O Hf Hf Hf O O Hf O O O O O O Hf O O O O O O O O Hf O O O Hf Hf O O Hf Hf O O O Ce Ce O O Ce O O Ce O O Sc O O O O Ce O O Ce O Sc O", "tags": "01110010100100101010101110010100001011001011010001100111001001001101110112221122112222222111111122212222122211122111112121111222112112212122211111111111111111111111111", "positions_angstrom": [[5.513, 0.102, 5.37], [9.442, 0.53, 9.47], [8.333, 8.948, 10.591], [6.394, 7.137, 10.028], [1.048, 9.253, 6.134], [4.401, 6.578, 8.258], [4.327, 3.695, 9.431], [0.268, 1.223, 5.329], [8.113, 6.671, 11.917], [9.171, 1.807, 7.315], [7.974, 6.078, 5.201], [7.103, 9.211, 14.803], [6.774, 4.021, 6.179], [9.333, 6.546, 7.943], [6.127, 8.873, 13.533], [2.059, 8.61, 8.447], [6.671, 0.257, 9.785], [5.366, 3.629, 8.261], [9.1, 6.604, 9.554], [2.837, 3.448, 8.821], [5.119, 7.71, 9.195], [8.251, 4.642, 5.98], [4.16, 4.821, 10.593], [6.268, 5.026, 13.132], [3.784, 2.482, 18.413], [6.03, 10.327, 8.384], [4.247, 4.987, 6.216], [8.168, 0.969, 11.758], [10.263, 1.562, 8.468], [2.52, 9.228, 9.893], [8.074, 7.434, 7.388], [4.642, 2.486, 5.962], [9.298, 1.867, 5.695], [9.106, 3.44, 5.258], [5.189, 0.617, 12.547], [2.879, 0.58, 5.869], [7.786, 5.322, 12.75], [4.798, 9.816, 13.388], [4.71, 0.629, 7.844], [7.489, 8.835, 5.274], [10.856, 10.062, 15.255], [4.408, 0.924, 6.254], [1.16, 5.482, 18.114], [0.861, 8.567, 15.684], [7.22, 0.104, 7.331], [2.856, 4.532, 11.577], [5.75, 8.758, 8.147], [9.016, 5.047, 7.369], [2.831, 7.26, 6.313], [2.515, 0.438, 9.981], [1.621, 8.577, 11.054], [1.318, 0.357, 6.25], [1.547, 7.996, 7.04], [2.845, 2.04, 10.024], [4.322, 10.182, 14.923], [2.268, 2.956, 11.32], [7.268, 7.373, 5.954], [4.265, 6.544, 6.636], [2.086, 1.481, 15.926], [5.257, 3.793, 6.648], [1.049, 0.831, 7.786], [0.664, 0.844, 16.203], [5.643, 7.14, 5.994], [7.098, 10.354, 5.719], [4.462, 2.263, 10.244], [4.042, 8.572, 10.064], [0.276, 7.023, 7.322], [8.193, 0.072, 10.419], [6.084, 2.626, 16.779], [0.215, 2.794, 9.382], [8.124, 0.929, 5.057], [7.949, 7.393, 10.494], [4.676, 5.152, 18.232], [1.106, 2.405, 23.352], [1.106, 7.66, 23.35], [6.359, 3.558, 23.773], [1.549, 5.449, 11.203], [6.504, 4.162, 18.173], [9.86, 8.81, 23.774], [9.857, 10.245, 22.246], [0.946, 1.28, 19.629], [5.042, 2.754, 14.274], [2.851, 8.808, 23.776], [8.106, 7.661, 23.355], [8.106, 1.156, 21.765], [4.605, 1.156, 21.763], [2.856, 4.994, 22.253], [6.357, 8.809, 23.782], [9.857, 6.367, 23.723], [6.48, 5.24, 20.075], [6.325, 8.732, 16.163], [2.837, 7.714, 19.758], [9.987, 4.085, 18.474], [9.718, 3.651, 14.757], [8.019, 1.485, 19.627], [10.011, 7.808, 19.667], [8.11, 3.882, 21.958], [4.606, 6.407, 21.768], [1.109, 6.398, 21.77], [4.758, 7.832, 17.954], [1.108, 3.873, 21.961], [4.606, 7.658, 23.354], [6.353, 1.118, 23.72], [2.855, 10.243, 22.245], [4.844, 10.588, 17.809], [1.106, 9.122, 21.952], [2.859, 6.365, 23.724], [6.358, 4.998, 22.249], [2.774, 10.915, 20.068], [4.651, 1.123, 19.56], [8.382, 8.236, 14.753], [6.356, 10.246, 22.251], [9.86, 4.996, 22.252], [8.049, 6.71, 19.747], [8.026, 8.025, 18.086], [9.884, 5.257, 20.137], [2.83, 4.234, 18.124], [6.402, 10.501, 20.071], [2.854, 3.555, 23.781], [11.013, 10.79, 17.772], [4.607, 3.881, 21.964], [10.295, 8.041, 16.806], [6.319, 7.785, 19.948], [4.58, 6.678, 19.636], [2.261, 8.725, 16.451], [9.855, 1.115, 23.718], [4.607, 9.129, 21.965], [1.106, 1.149, 21.767], [2.85, 5.136, 20.103], [9.838, 10.461, 20.052], [8.105, 6.408, 21.77], [0.948, 7.612, 14.378], [9.615, 9.259, 18.337], [9.857, 3.557, 23.778], [6.354, 6.367, 23.723], [3.994, 6.995, 14.924], [8.107, 2.412, 23.348], [1.23, 6.654, 19.742], [8.105, 9.13, 21.964], [2.855, 1.113, 23.717], [4.605, 2.408, 23.349], [4.195, 8.478, 16.184], [8.3, 2.889, 17.99], [9.854, 4.716, 16.388], [3.604, 8.928, 12.778], [2.273, 7.363, 12.757], [6.664, 2.086, 12.946], [9.781, 2.511, 19.928], [3.242, 5.094, 13.023], [10.349, 3.939, 11.163], [7.945, 2.843, 14.602], [6.276, 2.535, 19.547], [8.378, 6.573, 16.132], [8.081, 10.686, 17.956], [6.584, 5.36, 16.227], [6.307, 9.156, 18.368], [8.208, 5.414, 18.212], [1.227, 2.921, 18.464], [3.366, 3.974, 16.177], [8.255, 4.037, 11.822], [4.191, 1.715, 16.164], [8.778, 5.386, 14.051], [10.808, 3.54, 13.095], [4.806, 4.948, 14.816], [9.972, 1.919, 15.934], [7.827, 1.646, 16.323], [7.284, 10.828, 14.855]]}, "run_times": ["melt and quench of 2 cells with the learned potential PET-MAD, 64 runs (167 atoms): 2,553 to 7,236 s each on 4 vCPUs (AMD EPYC, Intel Xeon).", "r²SCAN relaxation, 128 runs (167 atoms): 514 to 8,829 s each on 16 vCPUs (AMD EPYC, Intel Xeon).", "HSE06 single point, 4 runs (167 atoms): 463 to 1,348 s each on 16 vCPUs (AMD EPYC, Intel Xeon)."]}